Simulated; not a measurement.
{"formula": "Ti2Ni2InBi", "space_group": "I-42d", "property": "electronic permittivity and Born charges", "method": {"name": "HSE06 perturbation theory, with the ions held, on the structure from r²SCAN", "program": "dft", "known_error": "In our tests of HSE06 on 19 crystals without moments, the electronic permittivity was typically 2% from the measured one, and at worst 35% too low."}, "notes": ["The structure's stability wasn't tested in HSE06.", "The values leave out spin–orbit coupling.", "The remaining notes are on the crystal's structure and ground state.", "Without spin–orbit coupling, the gap in r²SCAN of a compound of Pb, Bi or Po can be far wider than the real one, as it is in PbTe and Bi₂Te₃."], "caution": "Some of these results are doubtful; see the notes after them.", "values": {"electronic_permittivity": null, "refractive_index": null, "principal_refractive_indices": null, "birefringence": null, "reflectance_below_the_gap": null, "electronic_polarisability_Å3_per_formula_unit": null, "electronic_permittivity_tensor": null, "born_charges_e": null}, "structure": {"cell": {"a": 5.971, "c": 11.973}, "sites": [["Ti", "8c", 0, 0, 0.2436], ["Ni", "8d", 0.2489, 0.25, 0.125], ["In", "4a", 0, 0, 0], ["Bi", "4b", 0, 0, 0.5]], "relaxed_in": "r²SCAN", "starting_structure": "a calculated one from the Open Quantum Materials Database"}, "ground_state": {"method": "r²SCAN", "program": "dft", "energy_above_hull_meV_per_atom": 0, "magnetic_order": "none"}, "notes_on_the_results": {"notes": ["The numbers that follow are only as calculated, and are too unsure to count as results. The response to a field didn't converge with the k-points of our usual mesh, and no finer one was run.", "Electronic permittivity ε∞, with the ions held: 21.94 in the plane of a and b and 21.85 along c, with a mean of 21.91. Well below the gap and above the vibrations, the mean gives a refractive index of 4.681, and the birefringence is 0.009, with the lower index for a field along c.", "Born charges in e, as means over directions: Ti +3.00 (principal values +2.47, +3.00 and +3.54), Ni −3.90, In +0.66, Bi +1.14.", "Where the gap without exact exchange is narrow or closed, as it is here, HSE06's electronic permittivity can be far off."]}, "run_times": {"this_property": ["HSE06 single point (12 atoms, 36 k-points): 31 s on 16 vCPUs (Intel Xeon).", "HSE06 DFPT permittivity and Born charges with their ground state (12 atoms, 36 k-points): 30 min on 16 vCPUs (Intel Xeon).", "Together these used 8.0 vCPU-hours."]}}